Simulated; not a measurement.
{"formula": "Rb3ScBi2", "space_group": "Ibam", "property": "Bader charges", "method": {"name": "r²SCAN+rVV10, with Bader's analysis of the density", "program": "our DFT code", "known_error": "In our tests on over 100 crystals, our DFT code's and VASP's mean charges of an element differed by 0.01 e in the median, and by about 0.3 e at most, in perchlorates, where our DFT code's match a calculation with all the electrons."}, "notes": ["A Bader charge is not an oxidation state: in a salt it's usually smaller, and in an alloy it also counts how the atoms share the space.", "Our own script averages the atoms' charges, and gives any maximum of the density on a bond between two like atoms of a non-metal or metalloid to those atoms.", "The values leave out spin–orbit coupling.", "The remaining notes are on the crystal's structure and ground state.", "Without spin–orbit coupling, the gap in r²SCAN+rVV10 of a compound of Pb, Bi or Po can be far wider than the real one, as it is in PbTe and Bi₂Te₃.", "With spin–orbit coupling a gap in r²SCAN+rVV10 is usually too narrow, so it needn't be nearer the real one than the gap without."], "structure": {"cell": {"a": 8.775, "b": 16.342, "c": 7.477}, "sites": [["Rb", "4a", 0, 0, 0.25], ["Rb", "8j", 0.2122, 0.3183, 0], ["Sc", "4b", 0.5, 0, 0.25], ["Bi", "8j", 0.1875, 0.5968, 0]], "relaxed_in": "r²SCAN+rVV10", "starting_structure": "a guess, made by putting other elements into another crystal's structure, and relaxing or resizing it with learned potentials"}, "values": {"mean_charges_e": {"Rb": 0.72, "Sc": 1.5, "Bi": -1.83}, "mean_basin_volumes_Å3": {"Rb": 34.8, "Sc": 15.0, "Bi": 70.3}}, "ground_state": {"method": "r²SCAN+rVV10", "program": "our DFT code", "energy_above_hull_meV_per_atom": 0, "magnetic_order": "none"}, "notes_on_the_results": {"notes": ["The basins leave out 3% of the cell, where the density is under 0.001 electrons per bohr³."]}, "run_times": {"this_property": ["Our DFT code, r²SCAN+rVV10 single point with Bader charges (12 atoms, 75 k-points): 99 s on 4 vCPUs (Intel Xeon)."]}}